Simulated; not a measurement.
{"film": "amorphous SiO₂", "guest": "Zr", "method": "Plane-wave PAW DFT in our DFT code, at Γ, in fixed periodic cells with one added atom of the guest. Many starts were proposed by a learned potential, and r²SCAN found every structure here, with a cutoff of 330 eV, coarse grids and a held total spin. Energies are single points at those structures, with a free spin and the program's search for lower electronic states, in r²SCAN, r²SCAN+rVV10 and PBEsol at 570 eV, and in HSE06 and DD-PBE0 at 510 eV. (The cutoffs are smooth, and the program's warnings quote their upper ends, 10% higher.) Another method may prefer another site, spin or path than r²SCAN's. DD-PBE0 is PBE0 with 1/ε∞ of exact exchange, here 0.47. A full shell with a wide gap was tested for a magnetic state only in r²SCAN. There is no spin–orbit coupling, and no thermal or zero-point term. A cell's highest filled and lowest empty Kohn–Sham levels are given where they lie at the guest, shifted for its images, which can put them outside the gap.", "cells": "The film is modelled by 6 periodic cells, with no surface, which were chosen from 12 for a low energy, a wide gap and few dangling bonds. First the learned potential PET-MAD-S 1.6 quenched them from the melt at a median rate of about 80 K/ps, with springs to keep hot anions from pairing. r²SCAN, in an earlier build of our DFT code, then aged each by keeping whichever of over 100 local disturbances lowered it, and r²SCAN+rVV10 relaxed it to zero stress. This record uses 4 of them.", "check_against_measurements": "We found no measured energy of solution or charge level to check these against. Ten ions' bonds in silica, two silicate glasses and As₂Se₃ were a mean of 3.7% from those in X-ray absorption, and mostly too long, which missed our mark of 3%. The measured ions have compensating charges nearby, which these lack, and six are in a glass of another composition.", "known_errors": "Cells scatter by a median 0.14 eV, and in 10 trials another seed's first search moved the stablest energy by a mean of 0.15 eV (each about 6% of a typical one), and at worst by 0.65 eV. In cells four times as large, 9 energies at charge +1 moved by a mean of 0.02 eV (about 1%), 16 at +2 by 0.10 eV (2%), and 10 at higher charges by 0.25 eV (5%), and at worst by 0.53 eV. About a tenth of charged sites have a potential that is centred away from the guest, and can be further off. VASP's r²SCAN, at the same structures, differed from 21 energies of solution by a mean of 0.04 eV (1.5%). A search twice as hard found a site over 0.1 eV lower for 16 of 81 charges, and ended that much higher for 3. Real films have rarer and deeper sites, and other defects, than a few small cells do, and their density may differ.", "film_alone": {"atoms_in_a_cell": {"O": 72, "Si": 36}, "density_g_per_cm3": 2.24, "r²SCAN_permittivity_at_Γ_as_a_median_of_three_cells": {"static": 3.82, "optical": 2.14}, "gap_at_Γ_eV": {"r²SCAN": 6.39, "r²SCAN+rVV10": 6.27, "PBEsol": 5.66, "HSE06": 7.5, "DD-PBE0": 10.58}}, "definitions": "An energy of solution is that of moving one atom from its own crystal (hcp Zr, relaxed in each semilocal method on a dense mesh), or from the vacuum, to the lowest site found in a cell. Any electrons go to or from the middle of that method's gap. A real contact sets another Fermi level, and each eV higher adds the charge × 1 eV, so a negative energy needn't mean that the metal dissolves. A charge is the whole cell's, and needn't be the guest's oxidation state. Its images are corrected by Kumagai and Oba's scheme. Charges from 0 to +3 were tried. A learned potential relaxed over 100 starts in a cell, in its voids and its bonds, and at each charge r²SCAN relaxed the lowest few and some others. In cell 2 r²SCAN also started from low sites found there for Hf. In cell 4 r²SCAN also started from low sites found there for Hf. The guest replaces no atom, so a slow reaction with the film could end lower. A charge has values only if r²SCAN leaves no loose electron, hole or spin in the film in at least half of the cells, though the film's own bonds may take up or give a pair of electrons. A level under 0 or over the gap lies in a band. Two of the film's atoms count as bonded up to 0.33 Å over their covalent radii's sum, unless both are Si, Ge, B or P and they share two or more N, O or C neighbours. A bond is listed as broken or made only if their distance also changes by over 0.5 Å, and a metal's contacts with metals, Si or Ge aren't listed.", "stablest_charge_at_mid-gap": {"r²SCAN": "+1", "r²SCAN+rVV10": "+1", "PBEsol": "+1", "HSE06": "+2", "DD-PBE0": "+2"}, "its_mean_energy_of_solution_eV": {"from_its_crystal": {"r²SCAN": 0.95, "r²SCAN+rVV10": 0.8, "PBEsol": 1.16}, "from_the_free_atom": {"r²SCAN": -4.72, "r²SCAN+rVV10": -5.16, "PBEsol": -5.63, "HSE06": -5.0, "DD-PBE0": -5.34}}, "references'_moments_μB": {"the_free_atom": 4.0}, "mean_charge_levels_over_the_valence_edge_eV": {"r²SCAN": {"+3/+2": 0.53, "+2/+1": 2.89, "+1/0": 3.72}, "r²SCAN+rVV10": {"+3/+2": 0.57, "+2/+1": 2.87, "+1/0": 3.72}, "PBEsol": {"+3/+2": -0.04, "+2/+1": 2.73, "+1/0": 3.2}, "HSE06": {"+3/+2": 1.29, "+2/+1": 3.82, "+1/0": 4.57}, "DD-PBE0": {"+3/+2": 3.51, "+2/+1": 5.58, "+1/0": 6.64}}, "methods_agree_on": {"the_stablest_charge": false, "the_sign_from_its_crystal": true, "the_sign_from_the_free_atom": true}, "by_charge": {"0": {"mean_from_its_crystal_eV": {"r²SCAN": 1.48, "r²SCAN+rVV10": 1.38, "PBEsol": 1.53}, "mean_from_the_free_atom_eV": {"r²SCAN": -4.19, "r²SCAN+rVV10": -4.57, "PBEsol": -5.26, "HSE06": -4.11, "DD-PBE0": -3.7}, "r²SCAN_lowest_sites": {"cell 1": {"from_its_crystal_eV": 1.84, "film's_bonds_changed": {"broken": {"Si–O": 3}}, "neighbours_Å": "O 1.95, O 1.96, O 1.98, O 2.25, Si 2.80", "guest's_Bader_charge_e": 2.49, "cell's_moment_μB": 0, "highest_filled_level": {"over_the_film's_valence_edge_eV": 2.69, "share_on_the_guest": 0.18}, "lowest_empty_level": {"over_the_film's_valence_edge_eV": 5.83, "share_on_the_guest": 0.57}}, "cell 2": {"film's_bonds_changed": {"broken": {"Si–O": 4}, "made": {"Si–O": 1, "Si–Si": 1}}, "neighbours_Å": "O 1.91, O 1.93, O 1.96, O 2.12, O 2.40", "guest's_Bader_charge_e": 2.67, "cell's_moment_μB": 0, "highest_filled_level": {"over_the_film's_valence_edge_eV": 3.65, "share_on_the_guest": 0.0}, "lowest_empty_level": {"over_the_film's_valence_edge_eV": 5.87, "share_on_the_guest": 0.61}, "atoms_within_3.6_Å_of_the_guest_xyz": "O 1.20 0.26 1.46; O -1.03 -1.60 0.32; O 1.11 -0.16 -1.61; O -1.77 1.15 0.11; O 0.28 2.34 -0.45; Si -1.32 2.68 -0.20; Si 0.65 -0.31 -3.14; Si 1.44 0.63 3.01; Si -1.98 -2.81 -0.16; O 2.87 1.93 0.17; Si 1.79 3.00 -0.31; Si -3.22 0.78 1.33; O -0.28 -1.63 -3.19"}, "cell 3": {"from_its_crystal_eV": 1.44, "film's_bonds_changed": {"broken": {"Si–O": 3}, "made": {"Si–Si": 1}}, "neighbours_Å": "O 1.96, O 2.02, O 2.05, O 2.46, O 2.51", "cell's_moment_μB": 0, "highest_filled_level": {"over_the_film's_valence_edge_eV": 3.46, "share_on_the_guest": 0.25}, "lowest_empty_level": {"over_the_film's_valence_edge_eV": 6.04, "share_on_the_guest": 0.51}, "atoms_within_3.6_Å_of_the_guest_xyz": "O -0.66 -1.58 0.96; O -0.89 1.17 1.39; O 1.91 -0.41 -0.63; O -0.47 0.77 -2.29; Si 0.63 1.24 2.05; O 0.25 2.42 -0.64; O -2.63 -0.44 -1.49; Si -0.24 2.42 -2.17; Si -1.42 -1.81 2.37; Si 2.88 -1.65 -0.37; Si -1.80 -0.04 -2.84; Si 1.49 3.12 0.21; O 1.34 2.74 1.77; O 2.46 -2.38 1.02"}, "cell 4": {"from_its_crystal_eV": 1.49, "film's_bonds_changed": {"broken": {"Si–O": 3}}, "neighbours_Å": "O 1.96, O 1.96, O 2.00, O 2.56, Si 2.87", "guest's_Bader_charge_e": 2.28, "cell's_moment_μB": 0.0, "guest's_Hirshfeld_moment_μB": 0.05, "highest_filled_level": {"over_the_film's_valence_edge_eV": 3.87, "share_on_the_guest": 0.29}, "lowest_empty_level": {"over_the_film's_valence_edge_eV": 5.31, "share_on_the_guest": 0.22}, "atoms_within_3.6_Å_of_the_guest_xyz": "O 1.38 -1.39 -0.01; O -1.10 -0.11 -1.62; O 0.96 1.59 0.73; O -1.80 1.33 1.24; Si -1.64 -2.06 1.14; Si 2.22 2.54 0.50; Si 2.05 -2.65 0.74; Si -3.20 0.42 1.33; Si -1.99 -0.75 -2.79; O -2.88 -1.11 1.73"}}}, "+1": {"mean_from_its_crystal_eV": {"r²SCAN": 0.95, "r²SCAN+rVV10": 0.8, "PBEsol": 1.16}, "mean_from_the_free_atom_eV": {"r²SCAN": -4.72, "r²SCAN+rVV10": -5.16, "PBEsol": -5.63, "HSE06": -4.92, "DD-PBE0": -5.05}, "r²SCAN_lowest_sites": {"cell 1": {"from_its_crystal_eV": 1.46, "charge_correction_in_that_eV": 0.45, "film's_bonds_changed": {"broken": {"Si–O": 1}}, "guest's_Bader_charge_e": 2.18, "cell's_moment_μB": 1.0, "guest's_Hirshfeld_moment_μB": 0.81, "highest_filled_level": {"over_the_film's_valence_edge_eV": 3.08, "share_on_the_guest": 0.72}, "lowest_empty_level": {"over_the_film's_valence_edge_eV": 4.57, "share_on_the_guest": 0.66}, "atoms_within_3.6_Å_of_the_guest_xyz": "O -1.54 -0.08 -1.12; O 0.66 1.63 1.25; O 1.00 -1.99 -0.38; O 1.30 1.55 -1.14; O 2.32 -0.06 0.47; O -1.57 -1.48 1.76; Si 2.25 1.74 0.36; Si 2.62 -1.41 -0.35; O -0.29 0.18 3.23; Si 0.44 1.58 2.88; Si -3.14 -0.35 -1.11; Si 0.55 -3.19 -1.47"}, "cell 2": {"charge_correction_in_that_eV": 0.45, "film's_bonds_changed": {"broken": {"Si–O": 4}, "made": {"Si–O": 1, "Si–Si": 1}}, "neighbours_Å": "O 1.90, O 1.93, O 1.95, O 2.22, O 2.35", "guest's_Bader_charge_e": 2.68, "cell's_moment_μB": 1.0, "guest's_Hirshfeld_moment_μB": 0.01, "highest_filled_level": {"over_the_film's_valence_edge_eV": 1.62, "share_on_the_guest": 0.0}, "lowest_empty_level": {"over_the_film's_valence_edge_eV": 3.78, "share_on_the_guest": 0.02}, "atoms_within_3.6_Å_of_the_guest_xyz": "O 1.16 0.22 1.48; O -1.14 -1.53 0.30; O 1.08 -0.15 -1.61; O -1.83 1.21 0.34; O 0.21 2.31 -0.39; Si -1.35 2.73 -0.12; Si 0.61 -0.29 -3.16; Si 1.43 0.62 3.02; O 2.81 1.91 0.18; Si -2.01 -2.80 -0.16; Si 1.74 3.00 -0.29; O -0.34 -1.60 -3.19"}, "cell 3": {"from_its_crystal_eV": 0.77, "charge_correction_in_that_eV": 0.45, "film's_bonds_changed": {"broken": {"Si–O": 2}}, "neighbours_Å": "O 1.93, O 1.94, O 2.34, O 2.36, Si 2.70, O 2.97", "guest's_Bader_charge_e": 2.25, "cell's_moment_μB": 1.0, "guest's_Hirshfeld_moment_μB": 0.36, "highest_filled_level": {"over_the_film's_valence_edge_eV": 2.41, "share_on_the_guest": 0.32}, "lowest_empty_level": {"over_the_film's_valence_edge_eV": 3.9, "share_on_the_guest": 0.39}, "atoms_within_3.6_Å_of_the_guest_xyz": "O -0.73 -1.31 1.22; O 1.86 -0.45 -0.26; O -0.55 0.69 -2.17; O 0.14 2.31 -0.50; Si 0.28 1.59 2.16; O -2.66 -0.46 -1.24; Si -0.37 2.36 -2.06; Si -1.92 -0.13 -2.66; Si 2.82 -1.77 -0.12; Si 1.48 3.07 0.18; Si -1.49 -1.82 2.56; O 1.34 2.78 1.75"}, "cell 4": {"from_its_crystal_eV": 0.87, "charge_correction_in_that_eV": 0.43, "film's_bonds_changed": {"broken": {"Si–O": 2}, "made": {"Si–Si": 1}}, "neighbours_Å": "O 1.90, O 1.98, O 2.37, O 2.38, O 2.54, O 2.55", "guest's_Bader_charge_e": 2.15, "cell's_moment_μB": 1.0, "guest's_Hirshfeld_moment_μB": 0.77, "highest_filled_level": {"over_the_film's_valence_edge_eV": 3.36, "share_on_the_guest": 0.67}, "lowest_empty_level": {"over_the_film's_valence_edge_eV": 5.03, "share_on_the_guest": 0.66}}}}, "+2": {"mean_from_its_crystal_eV": {"r²SCAN": 1.25, "r²SCAN+rVV10": 1.06, "PBEsol": 1.26}, "mean_from_the_free_atom_eV": {"r²SCAN": -4.42, "r²SCAN+rVV10": -4.89, "PBEsol": -5.53, "HSE06": -5.0, "DD-PBE0": -5.34}, "r²SCAN_lowest_sites": {"cell 1": {"from_its_crystal_eV": 1.31, "charge_correction_in_that_eV": 1.66, "film's_bonds_changed": {"broken": {"Si–O": 2}}, "neighbours_Å": "O 1.89, O 1.93, O 2.23, O 2.25, O 2.27, O 2.59", "guest's_Bader_charge_e": 2.68, "cell's_moment_μB": 0, "highest_filled_level": {"over_the_film's_valence_edge_eV": -0.73, "share_on_the_guest": 0.01}, "lowest_empty_level": {"over_the_film's_valence_edge_eV": 3.36, "share_on_the_guest": 0.66}, "atoms_within_3.6_Å_of_the_guest_xyz": "O -1.11 -0.91 -1.22; O 1.83 -0.05 -0.60; O -0.74 2.06 -0.41; O -1.59 0.70 1.42; O -0.27 -1.25 1.87; O 1.60 1.63 1.23; Si 2.75 1.07 0.11; Si -1.83 -0.70 2.28; O 1.04 -2.80 0.44; Si -1.95 2.30 0.88; Si 0.40 -2.81 1.93; Si -2.12 -1.54 -2.37"}, "cell 2": {"charge_correction_in_that_eV": 1.67, "film's_bonds_changed": {"broken": {"Si–O": 2}, "made": {"Si–O": 1}}, "neighbours_Å": "O 1.86, O 1.90, O 2.25, O 2.47, Si 2.95", "guest's_Bader_charge_e": 2.51, "cell's_moment_μB": 0, "highest_filled_level": {"over_the_film's_valence_edge_eV": -0.91, "share_on_the_guest": 0.18}, "lowest_empty_level": {"over_the_film's_valence_edge_eV": 2.57, "share_on_the_guest": 0.67}, "atoms_within_3.6_Å_of_the_guest_xyz": "O 1.70 -0.56 0.51; O -0.66 -1.32 -1.19; O 0.47 2.20 -0.16; O 0.67 0.88 -2.21; Si -1.17 -1.01 2.52; Si 0.67 2.47 -1.81; O -3.04 -0.86 -0.40; Si -2.22 -1.67 -1.56; Si 3.11 -0.01 1.15; O -0.87 2.90 1.79; Si 0.47 3.36 1.08"}, "cell 3": {"from_its_crystal_eV": 1.51, "charge_correction_in_that_eV": 1.78, "film's_bonds_changed": {"broken": {"Si–O": 2}}, "guest's_Bader_charge_e": 2.67, "cell's_moment_μB": 0, "highest_filled_level": {"over_the_film's_valence_edge_eV": -1.47, "share_on_the_guest": 0.01}, "lowest_empty_level": {"over_the_film's_valence_edge_eV": 2.54, "share_on_the_guest": 0.51}, "atoms_within_3.6_Å_of_the_guest_xyz": "O 1.52 -0.80 -0.76; O -1.21 -1.36 0.57; O -0.20 2.00 -1.04; O 0.47 0.14 2.23; O 1.24 1.84 0.85; O -0.89 0.23 -2.50; Si 1.25 2.68 -0.56; Si 1.63 1.43 2.41; Si -0.72 1.88 -2.61; Si 2.42 -2.20 -0.73; Si -1.95 -2.13 1.82; O 2.44 2.07 -1.40; O 1.97 -2.86 0.66"}, "cell 4": {"from_its_crystal_eV": 0.97, "charge_correction_in_that_eV": 1.68, "film's_bonds_changed": {"broken": {"Si–O": 2}, "made": {"Si–Si": 1}}, "neighbours_Å": "O 1.88, O 1.94, O 2.22, O 2.25, O 2.32, O 2.40", "cell's_moment_μB": 0, "lowest_empty_level": {"over_the_film's_valence_edge_eV": 2.94, "share_on_the_guest": 0.66}}}}, "+3": {"mean_from_its_crystal_eV": {"r²SCAN": 3.92, "r²SCAN+rVV10": 3.63, "PBEsol": 4.12}, "mean_from_the_free_atom_eV": {"r²SCAN": -1.75, "r²SCAN+rVV10": -2.33, "PBEsol": -2.67, "HSE06": -2.54, "DD-PBE0": -3.56}, "r²SCAN_lowest_sites": {"cell 1": {"from_its_crystal_eV": 3.96, "charge_correction_in_that_eV": 3.68, "film's_bonds_changed": "none", "neighbours_Å": "O 2.22, O 2.25, O 2.27, O 2.28, O 2.29", "guest's_Bader_charge_e": 2.25, "cell's_moment_μB": 1.0, "guest's_Hirshfeld_moment_μB": 0.84, "highest_filled_level": {"over_the_film's_valence_edge_eV": -0.59, "share_on_the_guest": 0.77}, "lowest_empty_level": {"over_the_film's_valence_edge_eV": 0.9, "share_on_the_guest": 0.75}, "atoms_within_3.6_Å_of_the_guest_xyz": "O -1.45 -1.41 -0.91; O 1.06 -0.27 1.96; O 0.31 1.53 -1.65; O 2.28 -0.10 -0.08; O -1.30 -0.28 1.87; Si 2.66 -0.50 1.50; Si -0.17 -0.25 3.12; O -3.19 0.01 0.17; O 0.24 -3.27 -0.27; Si -3.04 -0.72 -1.25; Si -0.91 -2.95 -1.35; Si -0.21 3.11 -1.29; O 2.31 0.18 -2.59; Si 1.05 1.00 -3.16; Si -3.00 -0.21 1.77; O 0.61 3.45 0.04; O -2.57 0.25 -2.43"}, "cell 3": {"from_its_crystal_eV": 4.1, "charge_correction_in_that_eV": 3.7, "film's_bonds_changed": "none", "neighbours_Å": "O 2.12, O 2.12, O 2.25, O 2.32, O 2.41, O 2.41, O 2.61", "guest's_Bader_charge_e": 2.21, "cell's_moment_μB": 1.0, "guest's_Hirshfeld_moment_μB": 0.78, "highest_filled_level": {"over_the_film's_valence_edge_eV": 0.32, "share_on_the_guest": 0.71}, "lowest_empty_level": {"over_the_film's_valence_edge_eV": 1.44, "share_on_the_guest": 0.71}}, "cell 4": {"from_its_crystal_eV": 3.88, "charge_correction_in_that_eV": 3.67, "film's_bonds_changed": "none", "neighbours_Å": "O 2.12, O 2.16, O 2.18, O 2.28, O 2.29, O 2.53", "guest's_Bader_charge_e": 2.22, "cell's_moment_μB": 1.0, "guest's_Hirshfeld_moment_μB": 0.83, "highest_filled_level": {"over_the_film's_valence_edge_eV": -0.14, "share_on_the_guest": 0.76}, "lowest_empty_level": {"over_the_film's_valence_edge_eV": 1.17, "share_on_the_guest": 0.73}, "atoms_within_3.6_Å_of_the_guest_xyz": "O -0.93 -1.05 -1.60; O 0.86 -0.84 1.80; O -0.01 1.83 1.20; O -1.94 1.19 -0.12; O -0.65 -2.14 0.48; O 0.14 1.01 -2.32; Si -1.45 -2.50 -0.92; Si -1.59 2.41 0.99; Si 0.18 -2.39 1.88; Si -1.11 0.02 -2.88; Si 1.41 2.39 1.95"}}}}, "run_times": ["the guest's starting places, by geometry alone, 4 runs: 9 to 12 s each on 4 vCPUs (AMD EPYC 9755).", "relaxations with a learned potential, and not DFT, 32 runs (109 atoms): 5 to 24 s each on one shared H100.", "relaxations at each charge, in r²SCAN at the searches' cutoff, in our DFT code, 4 runs (109 atoms): 138 to 154 s each on one H100.", "single points in r²SCAN, then r²SCAN+rVV10, then PBEsol, with the search for lower states, in our DFT code, 20 runs (108 to 109 atoms): 39 to 636 s each on 8 vCPUs (AMD EPYC, AMD EPYC 9755).", "single points in HSE06, then DD-PBE0, with the search for lower states, in our DFT code, 4 runs (108 atoms): 13 to 14 s each on one H200.", "relaxations of the film with the guest taken out, in r²SCAN at the searches' cutoff, in our DFT code, 8 runs (108 atoms): 226 to 795 s each on 4 vCPUs (AMD EPYC 9755).", "single points in HSE06, then DD-PBE0, with the search for lower states, in our DFT code, 16 runs (109 atoms): 22 to 72 s each on one H100.", "relaxations at each charge, in r²SCAN at the searches' cutoff, in our DFT code, 11 runs (109 atoms): 95 to 519 s each on 4 vCPUs (AMD EPYC, AMD EPYC 9755).", "single points in r²SCAN, with the search for lower states, in our DFT code, 4 runs (108 atoms): 53 to 747 s each on 8 vCPUs (AMD EPYC 9755).", "the free atom in r²SCAN, in our DFT code (1 atoms): 1,480 s on 8 vCPUs (AMD EPYC 9755).", "the free atom in r²SCAN+rVV10, in our DFT code (1 atoms): 1,393 s on 8 vCPUs (AMD EPYC 9755).", "the free atom in PBEsol, in our DFT code (1 atoms): 1,204 s on 8 vCPUs (AMD EPYC 9755).", "the free atom in HSE06, in our DFT code (1 atoms): 2,988 s on 8 vCPUs (AMD EPYC 9755).", "the free atom in DD-PBE0, in our DFT code (1 atoms): 4,196 s on 8 vCPUs (AMD EPYC 9755).", "the guest's own crystal, relaxed in r²SCAN, in our DFT code (2 atoms): 22 s on 8 vCPUs (AMD EPYC 9755).", "the guest's own crystal, relaxed in r²SCAN+rVV10, in our DFT code (2 atoms): 23 s on 8 vCPUs (AMD EPYC 9755).", "the guest's own crystal, relaxed in PBEsol, in our DFT code (2 atoms): 19 s on 8 vCPUs (AMD EPYC 9755)."]}